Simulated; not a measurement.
{"formula": "MgPd6Sb", "space_group": "P4/mmm", "property": "Mössbauer parameters", "of": {"nucleus": "121Sb"}, "method": {"name": "r²SCAN", "program": "dft", "known_error": "In our tests its isomer shifts missed 16 measured ones by 0.5 mm/s on average, and its quadrupole couplings missed 83 measured ones of various elements, three of them Sb's, by 10% in the median."}, "notes": ["The parameters are for atoms at rest. Velocities are for the γ ray of 37.13 keV. The coupling is eQVzz, for the ground level's tabulated quadrupole moment Q of −543 mb (Stone, IAEA, INDC(NDS)-0833, 2021).", "The isomer shift is against InSb, from the density at the nucleus by a straight line that is fitted to the measured shifts of 16 sites. In our tests that line put InSb itself at +0.47 mm/s, and not at zero. How well it ranks similar crystals hasn't been tested.", "Spin–orbit coupling is left out, which can move the gradients at and beside Sb. In our tests it moved some heavy elements' by next to nothing, and Bi's in Bi₂Se₃ by over half."], "caution": "Some of these results are doubtful; see the notes after them.", "structure": {"cell": {"a": 5.577, "c": 4.031}, "sites": [["Mg", "1a", 0, 0, 0], ["Pd", "2f", 0, 0.5, 0], ["Pd", "4k", 0.2486, 0.2486, 0.5], ["Sb", "1c", 0.5, 0.5, 0]], "relaxed_in": "r²SCAN", "starting_structure": "a calculated one from the Alexandria database"}, "values": {"sites": {"Sb": {"isomer_shift_mm_per_s": 0.44, "quadrupole_coupling_mm_per_s": -0.31, "Vzz_1e21_V_per_m2": 0.7, "asymmetry": 0, "Vzz_axis": "along c"}}}, "ground_state": {"method": "r²SCAN", "program": "dft", "energy_above_hull_meV_per_atom": 2, "magnetic_order": "none"}, "notes_on_the_results": {"notes": ["At Sb, a coarser mesh of k-points changes the quadrupole coupling by 0.03 mm/s.", "By Löwdin's projections, Sb's valence shell holds 1.63 s and 3.08 p electrons, of which the p orbital along the axis of Vzz holds 1.02 electrons, and the two across it 1.03 each on average. These counts move charge from anions to cations, so they compare only between sites with like neighbours, and to about 0.03 electron. In our tests an imbalance of under 0.2 electron followed the gradient poorly. In a few test crystals an s electron was worth about −19 mm/s of shift, and a p electron +1."]}, "run_times": {"this_property": ["r²SCAN single point with electric field gradients (8 atoms, 3,146 k-points): 15 s on 16 vCPUs (AMD EPYC).", "r²SCAN single point with electric field gradients (8 atoms, 1,408 k-points): 29 s on 4 vCPUs (AMD EPYC).", "r²SCAN single point (8 atoms, 686 k-points): 26 s on 4 vCPUs (AMD EPYC).", "Together these used 7.7 vCPU-minutes."]}}